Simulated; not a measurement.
{"formula": "LiNbO3", "space_group": "R3c", "property": "the electronic and static permittivities, Born charges and optical vibrations at Γ", "method": {"name": "the dielectric response, starting from the crystal as relaxed in r²SCAN+rVV10", "program": "our DFT code", "run_in": "r²SCAN+rVV10", "as_run": ["Our DFT code calculated the response to a field by perturbation theory in r²SCAN, and the vibrations at Γ from displacements in r²SCAN+rVV10, for the relaxed crystal."], "by_quantity": ["birefringence: r²SCAN, of the electrons alone, at long wavelengths; in size", "electronic permittivity: r²SCAN", "refractive index: r²SCAN, of the electrons alone, at long wavelengths"], "in_general": "Perturbation theory gives the electronic permittivity and, except in most magnets, the Born charges. Where it can't take the ground state's functional, another stands in. Harmonic vibrations give the ions' part. Against measurements, r²SCAN's electronic permittivity was typically 5% off (HSE06's 2%), at worst 31% high or 66% low, and the top frequency 3%. Across 120 crystals, r²SCAN's static permittivity was typically 4% off below 20, and 21% above. Our DFT code gives the electrons' response and force constants. A repeat uses VASP. Our own scripts take slopes where runs give only forces or Berry phases, impose symmetry and sum rules, find the modes, and apply Gonze and Lee's formulas."}, "notes": ["Our DFT code calculated the response to a field by perturbation theory in r²SCAN, and the vibrations at Γ from displacements in r²SCAN+rVV10, for the relaxed crystal."], "values": {"electronic_permittivity": "4.94 (in r²SCAN)", "static_permittivity": 34.0, "refractive_index": "2.223 (in r²SCAN)", "birefringence": "0.053 (in r²SCAN)", "lowest_optical_vibration_at_Γ_in_cm⁻¹": 160, "highest_vibration_at_Γ_without_the_longitudinal_shift_in_cm⁻¹": 891, "highest_vibration_at_Γ_with_the_longitudinal_shift_in_cm⁻¹": 891}, "structure": {"cell": {"a": 5.116, "c": 13.84}, "sites": [["Li", "6a", 0, 0, 0], ["Nb", "6a", 0, 0, 0.2174], ["O", "18b", 0.0428, 0.3445, 0.2806]], "relaxed_in": "r²SCAN+rVV10", "starting_structure": "a measured one from the Crystallography Open Database"}, "notes_on_the_results": {"notes": ["Electronic permittivity ε∞, with the ions held: 5.02 in the plane of a and b and 4.78 along c, with a mean of 4.94. Well below the gap and above the vibrations, the mean gives a refractive index of 2.223, and the birefringence is 0.053, with the lower index for a field along c.", "Born charges in e, as means over directions: Li +1.14, Nb +6.95, O −2.69 (principal values −5.13, −1.57 and −1.38). For a shift and a field along c they are +1.02, +6.53 and −2.52.", "Static permittivity, with the ions free and the cell held: 38.7 in the plane of a and b and 24.6 along c, with a mean of 34.0. Of the 29.0 that the ions add to the mean, 13.2 comes from the vibration at 160 cm⁻¹ (kinetic energy 68% O and 29% Nb), 5.60 from that at 253 cm⁻¹ (71% O and 26% Nb) and 3.67 from that at 272 cm⁻¹ (89% O). The polar vibrations' mean frequency, weighted by what each adds and taken over inverse squares, is 204 cm⁻¹.", "Optical vibrations at Γ, without the longitudinal shift, run from 160 to 891 cm⁻¹, and number 27. The lowest one's kinetic energy is 68% O and 29% Nb, and the highest one's 99% O. With the field that a long polar wave brings, the polar vibrations reach 869 cm⁻¹ at most, so the highest frequency is still the 891 of one that isn't polar."]}, "run_times": {"this_calculation": ["Our DFT code, r²SCAN+rVV10 finite-difference Γ-point phonons with their ground state (10 atoms, 108 k-points): 6.8 min on 16 vCPUs (AMD EPYC).", "Our DFT code, r²SCAN DFPT permittivity and Born charges with their ground state (10 atoms, 108 k-points, 144-point k-mesh for the field's response in a reduced basis): 77 s on 4 vCPUs (AMD EPYC).", "Together these used 1.9 vCPU-hours."]}}